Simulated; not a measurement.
{"formula": "Zr3Zn3N", "space_group": "Fd-3m", "property": "dilute substitutional solute", "of": {"solute": "Fe"}, "method": {"name": "r²SCAN supercell, relaxed in a fixed cell and corrected for its strain", "program": "dft", "known_error": "In pure non-magnetic metals, plain r²SCAN missed 22 measured heats of solution by 0.13 eV on average and up to 0.5, 32 changes of volume by 0.6 Å³ and up to 3.8, with transition metals' the worst, and 18 bindings with a vacancy by 0.07 eV and up to 0.2, and all three heats at saturation were 0.3 to 0.7 eV too high; no compound was checked."}, "notes": ["One atom of Fe took the place of one of Zn or Zr or N in a supercell of 56 atoms that repeats every 8.5 Å, and the atoms were relaxed in the fixed cell. Each of four unlike sites was calculated.", "An element's sites are numbered in the order in which the structure lists them."], "caution": "Some of these results are doubtful; see the notes after them.", "values": {"replaces": "Zn", "site": ["Zn", "16c", 0, 0, 0], "heat_of_solution_from_its_element_eV": 0.3, "chemical_potential_of_the_replaced_atom_for_that_heat_from_its_element_eV": -0.44, "heat_of_solution_at_saturation_eV": 0.42, "change_of_volume_Å3_per_solute_atom": -0.6, "solute_moment_μB": 2.8}, "structure": {"origin_choice": 2, "cell": {"a": 12.081}, "sites": [["Zr", "48f", 0.4377, 0.125, 0.125], ["Zn", "16c", 0, 0, 0], ["Zn", "32e", 0.2051, 0.2051, 0.2051], ["N", "16d", 0.5, 0.5, 0.5]], "relaxed_in": "r²SCAN", "starting_structure": "a calculated one from the Materials Project"}, "ground_state": {"method": "r²SCAN", "program": "dft", "energy_above_hull_meV_per_atom": 0, "magnetic_order": "none"}, "notes_on_the_results": {"notes": ["Its heat of solution on Zn1 is 0.30 eV, counted from ferromagnetic bcc Fe (space group Im-3m). That is for the growth of the host that favours the solute most, with a chemical potential, counted from the element at 0 K, of −0.44 eV for Zn, in equilibrium with solid Zr₃ZnN from the Materials Project. The heat would be 0.35 eV on Zn2, 1.37 eV on Zr and 1.65 eV on N, in the growth that favours each. So those differences needn't be site preferences. The Fe prefers the site of Zn1 to that of N by 1.35 eV where the host is grown poorest in Zn or N, and the site of Zn1 to that of Zr by 0.83 eV where it is poorest in Zr. At saturation the heat on Zn1 is 0.42 eV, with chemical potentials, counted from the elements at 0 K, of −0.12 eV for Fe and −0.44 eV for Zn, in equilibrium with solid ZrN from our own calculations, solid Zr₃ZnN from the Materials Project and solid ZrFe₂ from the Materials Project. That heat depends on how stable solid ZrN really is, for which only a predicted structure was used. The higher the heat at saturation, the less dissolves. r²SCAN puts the magnetic metal Fe too low in energy beside many of its compounds, so a heat that is counted from it may be some tenths of an eV too high, above all where the solute loses its moment.", "With the Fe on Zn1, relaxing moves the nearest atoms: 6 Zn by 0.01 Å inwards. The Fe stays on the site, and as nearest neighbours has 6 Zn at 2.58 Å and 6 Zr at 3.08 Å. By the cell's stress and the host's bulk modulus, each atom of Fe would shrink the crystal by 0.6 Å³, or 4% of a mean atom's volume. The Fe has a moment of 2.82 μB. A real solute's may fluctuate or be screened, which this calculation can't show, and its size and heat depend on it. The cell has a net moment of 1.60 μB, against the solute's. The host's largest moments, up to 0.13 μB, are on 6 Zr at 3.1 Å from the solute's site.", "On Zn2 the Fe would change the volume by −0.3 Å³, has a moment of 2.86 μB, and has 6 Zn at 2.59 to 2.76 Å and 6 Zr at 2.83 to 3.09 Å. On Zr it would change the volume by −6.1 Å³, has a moment of 2.60 μB, and has 2 N at 2.07 Å. On N it would change the volume by +12.4 Å³, has next to no moment, and has 6 Zr at 2.35 to 2.52 Å.", "No site between the atoms was calculated. Each cell was relaxed again after the Fe had been pushed 0.3 Å off its place, so that no symmetry could hold it. That lowered the cell's energy by 0.07 eV for the lone Fe on N, and the results above are for that form. A lower form may still have been missed. Zero-point motion and the entropy of vibrations are left out."]}, "run_times": {"this_property": ["Choice of a supercell: 2 s on 16 vCPUs (AMD EPYC).", "r²SCAN single point, 3 runs (28 atoms, 400 k-points): 23 to 24 s each on 16 vCPUs (AMD EPYC), summing to 71 s.", "r²SCAN relaxation in a fixed cell, 20 runs (56 atoms, 25 k-points): from 17 s (4 steps) to 4.5 min (spin-polarised, 6 steps) on 16 vCPUs (AMD EPYC), summing to 36 min.", "r²SCAN single point, 10 runs (56 atoms): from 63 s (25 k-points, spin-polarised) to 10 min (200 k-points, spin-polarised) on 16 vCPUs (AMD EPYC), summing to 40 min.", "Together these used 21 vCPU-hours.", "Its runs, timed or not, include those on the perfect crystal, but not any shared ones behind its elements' energies and its competing phases."]}}